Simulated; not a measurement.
{"formula": "C8H18Cl4Si2", "space_group": "P-1", "property": "orbital make-up of the electronic states", "method": {"name": "r²SCAN+rVV10, with Löwdin's projections of the states", "program": "our DFT code", "known_error": "In our tests on 61 crystals, our DFT code and VASP agreed within 0.05 eV on a centre and 1 point on a share nine times in ten, but another choice of orbitals often changes a share by 10 to 60% of itself, and typically moves a centre by 0.1 eV, or by 0.3 for an early metal's d and 0.7 for a metal's p."}, "notes": ["Our DFT code projects the states on free atoms' orbitals, made orthogonal by Löwdin's method, and our own script averages over energy, so counts and shares are approximate.", "A shell's centre is the mean energy of the middle 80% of its filled states, over all its element's atoms, and its marks are the means around their 10% and 90% points. Its count includes its share of the bonds, so a formally empty shell has one too.", "Energies are from the valence-band top, and states are counted down to −12 eV, or −17 for Si 3p, C 2p and Cl 3p. A shell may have gaps between its marks, so its centre is a mean and needn't be a level. Weight in a distant band can pull a mark far out, and the centre too.", "The shares of the highest filled and the lowest empty state are means over any states that are degenerate with them. Those within 0.3 eV can differ, since a flatter band nearby can outweigh that state.", "The rest of the states lies in shells that aren't named, such as most elements' outer s, or in no orbital, as between the atoms.", "The remaining notes are on the crystal's structure and ground state.", "In a crystal of molecules, the gap in r²SCAN+rVV10 was typically 35 to 45% narrower than by G₀W₀ in our tests."], "values": {"filled_shells": {"Si 3p": {"electrons_per_atom": 2.1, "centre_eV": null, "lower_mark_eV": null, "upper_mark_eV": -0.6}, "C 2p": {"electrons_per_atom": 3.3, "centre_eV": null, "lower_mark_eV": null, "upper_mark_eV": -1.7}, "H 1s": {"electrons_per_atom": 0.8, "centre_eV": -4.98, "lower_mark_eV": -11.6, "upper_mark_eV": -1.9}, "Cl 3p": {"electrons_per_atom": 5.4, "centre_eV": -2.7, "lower_mark_eV": -5.2, "upper_mark_eV": -1.5}}, "shares_within_0.3_eV_of_the_valence_band_top_percent": {"C 2p": 34, "Cl 3p": 27, "Si 3p": 25, "H 1s": 10, "the rest": 4}, "shares_within_0.3_eV_of_the_conduction_band_bottom_percent": {"Si 3p": 50, "Cl 3p": 18, "C 2p": 3, "H 1s": 3, "the rest": 25}, "shares_of_the_highest_filled_state_percent": {"C 2p": 37, "Cl 3p": 25, "Si 3p": 24, "H 1s": 10, "the rest": 3}, "shares_of_the_lowest_empty_state_percent": {"Si 3p": 50, "Cl 3p": 18, "H 1s": 4, "C 2p": 2, "the rest": 26}}, "structure": {"cell": {"a": 6.581, "b": 7.354, "c": 8.675, "alpha": 94.83, "beta": 108.12, "gamma": 112.17}, "sites": [["Si", "2i", 0.017, 0.0192, 0.1405], ["C", "2i", 0.0645, 0.27, 0.255], ["C", "2i", 0.0688, 0.2548, 0.431], ["C", "2i", 0.1366, 0.6755, 0.8376], ["C", "2i", 0.3014, 0.4318, 0.2652], ["H", "2i", 0.1007, 0.8526, 0.5704], ["H", "2i", 0.1071, 0.403, 0.5001], ["H", "2i", 0.1075, 0.5299, 0.7697], ["H", "2i", 0.1447, 0.6612, 0.9635], ["H", "2i", 0.2061, 0.2114, 0.5003], ["H", "2i", 0.3087, 0.7872, 0.847], ["H", "2i", 0.3023, 0.4513, 0.142], ["H", "2i", 0.3322, 0.5764, 0.336], ["H", "2i", 0.4496, 0.3972, 0.328], ["Cl", "2i", 0.2882, 0.2038, 0.857], ["Cl", "2i", 0.2965, 0.9561, 0.2693]], "relaxed_in": "r²SCAN+rVV10", "starting_structure": "a measured one from the Crystallography Open Database"}, "ground_state": {"method": "r²SCAN+rVV10", "program": "our DFT code", "energy_above_hull_meV_per_atom": 49, "magnetic_order": "none"}, "notes_on_the_results": {"notes": ["Part of Si 3p lies far down, among the s bands, which pull its lower mark down to −15.2 eV, and can pull its centre too, which comes out at −5.54 eV, so neither is given as a value.", "Part of C 2p lies far down, among the s bands, which pull its lower mark down to −8.2 eV, and can pull its centre too, which comes out at −3.86 eV, so neither is given as a value.", "The remaining notes are on the crystal's structure and ground state.", "Its volume ends 6% smaller than in the measured structure from which it began. The calculation leaves out thermal and zero-point expansion."]}, "run_times": {"this_property": ["Our DFT code, r²SCAN+rVV10 single point with density of states (32 atoms, 60 k-points, 630-point k-mesh for the density of states): 73 s on 16 vCPUs (AMD EPYC)."]}}